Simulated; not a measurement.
{"fragment": "SiH2OC(CF3)(CHC(CF3)(O))", "formula": "SiC5H3O2F6", "face": "Ru(0001)", "about": "Part of a network of reactions for the thermal atomic layer deposition of Ru on itself. The slab was cut from the crystal at rev-vdW-DF2's lattice (a = 2.711, c = 4.276 Å), and is 6.4 Å thick, with its lowest 50% of atoms held. In rev-vdW-DF2's tests of this slab with Cl, CO and an adatom, a finer k-mesh than the energies' moved an energy of adsorption by up to 0.01 eV (0.5%), a wider cell (where the site was the same) by 0.01 eV (0.6%), and more held layers by 0.07 eV (3.3%), where the percentages are of those energies' mean size.", "method": "Plane-wave PAW DFT. rev-vdW-DF2 made the structures and vibrations, from starts that learned potentials proposed, and r²SCAN+rVV10, optB88-vdW and RPBE are single points on those structures. optB88-vdW is close kin to rev-vdW-DF2, so their agreement shows little, and RPBE has no dispersion, so it binds large fragments too weakly. A star marks what is adsorbed. Each fragment is alone in its cell on a clean face, where a film that grows is crowded and rough. Energies are electronic, with no zero-point energy unless they say so. The slab is Ru100, with its lowest 50 atoms held, in a cell of 1.59 nm² by 25 Å, with a dipole correction. Its k-mesh is 2×2 shifted for structures and 3×3 shifted for energies, which are extrapolated from a Gaussian smearing of 0.2 eV. Each energy had a search for lower electronic states. rev-vdW-DF2's also tested for a magnet, and the other methods have spin only where it found one. Free molecules and solids were relaxed in rev-vdW-DF2 too, in cells and meshes of their own, and each method has one cutoff for them and the slab. Atoms count as bonded within 1.22 times the sum of their covalent radii plus 0.1 Å, and hollows of different stacking aren't told apart. Wavenumbers are with the slab held still, so by the reduced mass the stretch of a bond to one of its atoms is too low, by up to about half where that atom is much the lighter.", "search": "The learned potential PET-MAD relaxed 112 starts, which were made by docking it at random sites. It then tried 96 changes to the lowest. Another learned potential relaxed 144 more starts. DFT relaxed 4 of the proposed structures.", "known_errors": ["Against 9 binding energies of H, O and small molecules on Ru, Rh and Ir, derived from measurements, the mean absolute error was 0.33 eV (29% of the mean size) in rev-vdW-DF2, 0.49 (43%) in r²SCAN+rVV10, 0.33 (29%) in optB88-vdW and 0.29 (25%) in RPBE. In rev-vdW-DF2, all of them were too strong. RPBE's error is mostly that of NH₃ and two alkanes, which it binds too weakly or not at all. In rev-vdW-DF2, 7 differences between them of over 0.2 eV (0.61 on average) were 25% off, and 100% had the right sign. So rev-vdW-DF2 missed our pass mark (0.2 eV and 25%, with differences under 50% off and 85% right in sign). Trends between faces are barely tested. No measured case had a halogen, a precursor or a large ligand, or was on Mo or a compound.", "A random 75 early fragments were searched again, about three times as hard and from another seed. In rev-vdW-DF2 that found a state over 0.1 eV lower (3% of a mean formation energy) in 6 of them, by at most 0.8 eV. The larger ones among them had had about 50 to 65 starts on PET-MAD, where later ones have 112."], "first_starts_that_became_something_else_on_PET-MAD": {"cyclo[C(CF3)(CHC(CF3)(O))OSiH2]*": 10, "cyclo[C(CF3)CHC(CF3)OSiHO]* + H*": 5, "SiHOC(CF3)(CHC(CF3)(O))* + H*": 5, "SiOC(CF3)(CHC(CF3)(O))* + 2 H*": 4, "others": 4}, "formation_energy_eV": {"reaction": "2 H2O(g) + 5 CH4(g) + SiH4(g) + 6 HF(g) → SiH2OC(CF3)(CHC(CF3)(O))* + 15.5 H2(g)", "rev-vdW-DF2": 5.57, "r²SCAN+rVV10": 5.62, "optB88-vdW": 5.47, "RPBE": 9.8, "range": "4.33 eV, 65% of their mean size (0.15 eV without RPBE)", "signs": "agree"}, "in_rev-vdW-DF2": {"bonded": "O to 1 Ru; C to 1 Ru (×2); C to 2 Ru; H to 1 Ru (×2); Si to 2 Ru", "bonds_to_the_slab_Å": {"O1–Ru(s)": [2.03], "C2–Ru(s)": [2.17], "C3–Ru(s)": [2.3, 2.37], "H4–Ru(s)": [1.97], "C5–Ru(s)": [2.16], "Si7–Ru(s)": [2.37, 2.45], "H8–Ru(s)": [1.7]}, "own_bonds_Å": {"O1–C2": 1.36, "C2–C3": 1.48, "C3–H4": 1.15, "C3–C5": 1.49, "C5–O6": 1.4, "O6–Si7": 1.69, "Si7–H8": 1.8, "Si7–H9": 1.49, "C5–C10": 1.53, "C10–F11": 1.35, "C10–F12": 1.35, "C10–F13": 1.39, "C2–C14": 1.53, "C14–F15": 1.35, "C14–F16": 1.35, "C14–F17": 1.36}, "bader_charge_e": -0.81, "bader_charges_e": {"O1": -0.98, "C2": 0.52, "C3": -0.2, "C5": 0.44, "O6": -1.28, "Si7": 1.96, "C10": 1.71, "F11": -0.64, "F12": -0.61, "F13": -0.64, "C14": 1.76, "F15": -0.65, "F16": -0.61, "F17": -0.63}, "work_function_eV": {"clean": 5.29, "with_it": 5.56}, "d_band_centre_of_the_bonded_atoms_when_clean_eV": -1.46, "largest_move_of_a_slab_atom_Å": 0.08, "wavenumbers_cm-1": "36 51 56 67 82 86 108 146 161 178 206 226 252 288 307 313 322 365 398 416 429 465 499 507 530 542 585 589 632 667 678 720 756 798 806 825 943 1006 1031 1056 1081 1093 1099 1109 1159 1165 1213 1260 1681 2144 2417", "poses_and_their_eV_above_it_on_the_structures_mesh": [["O to 1 Ru; C to 1 Ru (×2); C to 2 Ru; H to 1 Ru (×2); Si to 2 Ru", 0.0], ["O to 2 Ru; C to 1 Ru (×3); Si to 3 Ru; H to 1 Ru", 0.0], ["O to 1 Ru (×2); C to 1 Ru (×3); Si to 3 Ru; H to 1 Ru", 0.08], ["O to 1 Ru; C to 1 Ru (×3); Si to 3 Ru; H to 1 Ru", 0.11]], "structure_Å": "O1 0.00 0.00 2.00; C2 0.56 1.23 2.08; C3 -0.37 2.36 1.83; H4 -1.43 1.93 1.92; C5 -0.36 3.81 2.19; O6 0.74 4.33 2.87; Si7 1.80 5.31 2.00; H8 0.80 6.78 1.76; H9 2.65 5.85 3.11; C10 -1.57 4.27 3.02; F11 -1.62 5.61 3.12; F12 -1.54 3.76 4.27; F13 -2.79 3.87 2.49; C14 1.65 1.25 3.16; F15 2.55 2.26 3.03; F16 1.10 1.35 4.39; F17 2.36 0.09 3.11; Ru(s) -0.35 -0.47 0.05; Ru(s) 1.01 1.86 0.05; Ru(s) -1.77 1.86 -0.02; Ru(s) -0.39 4.21 0.06; Ru(s) 0.99 6.59 0.08; Ru(s) 2.41 4.21 -0.01"}, "run_times": ["a search for a fragment's poses with the learned potential PET-MAD (117 atoms): 956 s on 16 vCPUs (AMD EPYC).", "relaxations with a learned potential, and not DFT (117 atoms): 19 s on one shared H100.", "rev-vdW-DF2 relaxation of a slab, 5 runs (100 to 117 atoms): 82 to 247 s each on 16 vCPUs (AMD EPYC, Intel Xeon).", "rev-vdW-DF2 single point on a slab, with a search for lower electronic states, 2 runs (100 atoms): 47 to 779 s each on 16 vCPUs (AMD EPYC).", "r²SCAN+rVV10 single point on a slab, with a search for lower electronic states, 2 runs (100 to 117 atoms): 266 to 663 s each on 16 vCPUs (AMD EPYC, Intel Xeon).", "optB88-vdW single point on a slab, with a search for lower electronic states, 2 runs (100 to 117 atoms): 78 to 162 s each on 16 vCPUs (AMD EPYC, Intel Xeon).", "RPBE single point on a slab, with a search for lower electronic states, 2 runs (100 to 117 atoms): 54 to 141 s each on 16 vCPUs (AMD EPYC, Intel Xeon).", "a run of the DFT code that needed more memory, 2 runs (117 atoms): 957 to 975 s each on 16 vCPUs (AMD EPYC).", "rev-vdW-DF2 single point on a slab, with a search for lower electronic states, 2 runs (117 atoms): 717 to 1,350 s each on 32 vCPUs (Intel Xeon).", "rev-vdW-DF2 force constants of an adsorbate by finite differences in the DFT code, 3 runs (117 atoms): 1,061 to 2,861 s each on 16 vCPUs (AMD EPYC, Intel Xeon)."]}